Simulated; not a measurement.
{"formula": "Ta6MoFe5", "space_group": "Cmmm", "property": "magnetic ground state among collinear orders", "method": {"name": "r²SCAN", "program": "dft", "known_error": "On metals of V to Ni other than oxides and halides in our tests, it told rightly whether a magnet has a net moment or is an antiferromagnet in 82 of 96, made strong magnets' net moments 14% too large on average, and gave moments to 13 of 22 that have no magnetic order. Its competing phases and elements may have used any of our builds. Put on one zero, their energies agreed within 0.13 meV per atom in nine of ten, but about one magnetic run in fifty ended in another state."}, "notes": ["The moments are spins alone, and a site's is that within a sphere whose radius is about 0.4 of its atom's shortest bond.", "A label such as Ta1 counts that element's sites, in the structure's order.", "The values with spin–orbit coupling rest on a further run, with no atom moved and the spins started along c. All the others leave it out.", "The polarisation is averaged over about 0.1 eV.", "Moments that are too large can reverse the polarisation's sign, as they do in iron.", "r²SCAN puts the magnetic metals Cr, Fe and Co too low in energy beside many of their compounds, so one that has been made can seem unstable, most of all where that element is among its competing phases.", "In our tests r²SCAN made most magnetic metals' net moments too large, a few by over half. A weak moment can be several times too large, and even a large one may not be real."], "caution": "Some of these results are doubtful; see the notes after them.", "values": {"magnetic_order": "ferrimagnetic", "kind_of_order_is_decided_in_this_method": false, "net_moment_μB_per_formula_unit": 0.7, "magnetisation_T": 0.046, "site_moments_μB": {"Ta1": -0.07, "Ta2": -0.04, "Mo": -0.07, "Fe1": 1.56, "Fe2": -1.68, "Fe3": 1.6}, "spin_polarisation_at_fermi_level_percent": 23, "with_spin_orbit": {"sizes_of_spin_moments_μB": {"Fe": {"from": 1.58, "to": 1.68}}, "net_spin_moment_μB_per_formula_unit": 0.8}, "without_it_on_the_same_k_points": {"sizes_of_spin_moments_μB": {"Fe": {"from": 1.58, "to": 1.69}}, "net_spin_moment_μB_per_formula_unit": 0.79}, "list_of_orders": [{"order": "parallel spins", "energy_meV_per_magnetic_atom": 0}, {"order": "the ground state's order (spins opposed in none of the Fe2–Fe2 pairs at 3.06 Å, all of the Fe2–Fe3 pairs at 3.09 Å and none of the Fe1–Fe3 pairs at 4.36 Å)", "energy_meV_per_magnetic_atom": 0.8}, {"order": "spins opposed in half of the Fe2–Fe2 pairs at 3.06 Å, none of the Fe2–Fe3 pairs at 3.09 Å and all of the Fe1–Fe3 pairs at 4.36 Å", "energy_meV_per_magnetic_atom": 6.0}, {"order": "spins opposed in all of the Fe2–Fe2 pairs at 3.06 Å, none of the Fe2–Fe3 pairs at 3.09 Å and all of the Fe1–Fe3 pairs at 4.36 Å", "energy_meV_per_magnetic_atom": 26}]}, "structure": {"cell": {"a": 4.392, "b": 13.154, "c": 6.121}, "sites": [["Ta", "4k", 0, 0, 0.255], ["Ta", "8n", 0, 0.3318, 0.2522], ["Mo", "2b", 0.5, 0, 0], ["Fe", "2c", 0.5, 0, 0.5], ["Fe", "4i", 0, 0.1685, 0], ["Fe", "4j", 0, 0.1676, 0.5]], "relaxed_in": "r²SCAN", "starting_structure": "a calculated one from the Alexandria database"}, "ground_state": {"method": "r²SCAN", "program": "dft", "energy_above_hull_meV_per_atom": 61}, "notes_on_the_results": {"notes": ["By their coarse meshes of k-points, the list's energies can be several meV off.", "The magnetic order is undecided, since the lowest states are too close to rank with confidence. One of them has a net moment of 4.3 μB per formula unit, and the values are for another. Spins are opposed in all of the Fe2–Fe3 pairs at 3.06 Å and in none of the Fe2–Fe2 pairs at 3.07 Å.", "This is the lowest state found from 37 collinear starts. The list's distances and energies, per Fe, are from rougher runs with fewer k-points, on the structure relaxed from parallel spins. With the two compared states relaxed and with the full k-points, this state lies 2.6 meV per Fe below parallel spins. The list leaves out further states, from +18.9 up."]}}